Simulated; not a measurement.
{"series": "Capture at the levels of Ge_Al in wurtzite AlN", "what_changes": "the charge", "about": "These values are gathered from the members' own records, and the series may have further members that aren't given here. A pair of members is compared in the methods that have both. The methods disagree on it if two put it in opposite orders, each by more than any stated margin, and it's otherwise too close to tell if one is within that margin. Signs are counted likewise. A percentage is null where the mean size is within the margin. Agreement between methods doesn't show that they're right.", "quantities": [{"quantity": "the level above the valence band, in eV", "methods_and_checks": ["DFT, in supercells of 120 to 224 sites, with the screened hybrid HSE06, r²SCAN with 1/ε∞ of exact exchange (DD-r²SCAN), the middle-range hybrid HISS and plain r²SCAN. Each has its own band edges and its own curves, along the line between the two charges' minima. A small v is a vacancy. HSE06's levels passed their lab check, missing 55 measured ones, mostly in Si, Ge and GaN, by 0.13 eV on average (10% of the gap), while HISS's and r²SCAN's failed it. HSE06's differences within a host missed by 0.14 eV, nearly their own mean size, its only three in oxides were about 0.4 eV too shallow, and no gate oxide or silicon nitride was checked."], "members": [{"member": "(+1/0)", "note": "0 is never the stable charge.", "HSE06": 5.24, "DD-r²SCAN": 5.79, "HISS": 5.93, "r²SCAN": 4.56}, {"member": "(0/-1)", "note": "0 is never the stable charge. Its own record has further notes.", "HSE06": 4.29, "DD-r²SCAN": 4.85, "HISS": 4.78, "r²SCAN": 3.75}], "agreement": {"margin": 0.03, "all methods": {"on_each_member's_sign": {"agree": 2, "disagree": 0}, "on_each_pair's_order": {"disagree": 0}}, "DD-r²SCAN against HSE06": {"on_each_member's_sign": {"agree": 2, "disagree": 0}, "on_each_pair's_order": {"disagree": 0}, "mean_difference": 0.555, "mean_absolute_difference_as_percent_of_the_mean_size": 11.6, "mean_absolute_difference_in_changes_between_members_as_percent_of_their_mean_size": 1.1}, "HISS against HSE06": {"on_each_member's_sign": {"agree": 2, "disagree": 0}, "on_each_pair's_order": {"disagree": 0}, "mean_difference": 0.59, "mean_absolute_difference_as_percent_of_the_mean_size": 12.4, "mean_absolute_difference_in_changes_between_members_as_percent_of_their_mean_size": 21.1}, "r²SCAN against HSE06": {"on_each_member's_sign": {"agree": 2, "disagree": 0}, "on_each_pair's_order": {"disagree": 0}, "mean_difference": -0.61, "mean_absolute_difference_as_percent_of_the_mean_size": 12.8, "mean_absolute_difference_in_changes_between_members_as_percent_of_their_mean_size": 14.7}}}, {"quantity": "the mean of the two charges' relaxation energies, in eV", "methods_and_checks": ["DFT, in supercells of 120 to 224 sites, with the screened hybrid HSE06, r²SCAN with 1/ε∞ of exact exchange (DD-r²SCAN), the middle-range hybrid HISS and plain r²SCAN. Each has its own band edges and its own curves, along the line between the two charges' minima. A small v is a vacancy. These missed their lab check: 20 in HSE06, mostly in GaN, were too large by 0.17 eV on average (53% of their mean), as an offset and not a factor, though changes within a host were good to 28%."], "members": [{"member": "(+1/0)", "note": "0 is never the stable charge. HSE06's, DD-r²SCAN's, HISS's and r²SCAN's rest on an extended curve.", "HSE06": 1.36, "DD-r²SCAN": 1.57, "HISS": 1.61, "r²SCAN": 1.33}, {"member": "(0/-1)", "note": "0 is never the stable charge. Its own record has further notes.", "HSE06": 1.54, "DD-r²SCAN": 1.65, "HISS": 1.74, "r²SCAN": 1.46}], "agreement": {"margin": 0.03, "all methods": {"on_each_member's_sign": {"agree": 2, "disagree": 0}, "on_each_pair's_order": {"disagree": 0}}, "DD-r²SCAN against HSE06": {"on_each_member's_sign": {"agree": 2, "disagree": 0}, "on_each_pair's_order": {"disagree": 0}, "mean_absolute_difference_as_percent_of_the_mean_size": 11.0, "mean_absolute_difference_in_changes_between_members_as_percent_of_their_mean_size": 55.6}, "HISS against HSE06": {"on_each_member's_sign": {"agree": 2, "disagree": 0}, "on_each_pair's_order": {"disagree": 0}, "mean_difference": 0.225, "mean_absolute_difference_as_percent_of_the_mean_size": 15.5, "mean_absolute_difference_in_changes_between_members_as_percent_of_their_mean_size": 27.8}, "r²SCAN against HSE06": {"on_each_member's_sign": {"agree": 2, "disagree": 0}, "on_each_pair's_order": {"disagree": 0}, "mean_difference": -0.055, "mean_absolute_difference_as_percent_of_the_mean_size": 3.8, "mean_absolute_difference_in_changes_between_members_as_percent_of_their_mean_size": 27.8}}}, {"quantity": "the classical barrier to capturing an electron, in eV, where the level is in the gap and the curves give one under 2.5", "methods_and_checks": ["DFT, in supercells of 120 to 224 sites, with the screened hybrid HSE06, r²SCAN with 1/ε∞ of exact exchange (DD-r²SCAN), the middle-range hybrid HISS and plain r²SCAN. Each has its own band edges and its own curves, along the line between the two charges' minima. A small v is a vacancy. These missed their lab check: half of 16 in HSE06 were 0.12 to 2.3 eV where the measured activation energy is under 0.09, so a high one doesn't show that the real capture is slow."], "members": [{"member": "(+1/0)", "note": "0 is never the stable charge. HSE06's, DD-r²SCAN's, HISS's and r²SCAN's rest on an extended curve.", "DD-r²SCAN": 0.07}, {"member": "(0/-1)", "note": "0 is never the stable charge. Its own record has further notes.", "HSE06": 0.07, "DD-r²SCAN": 0.01, "HISS": 0.02, "r²SCAN": 0.07}]}]}